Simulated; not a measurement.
{"formula": "CaGeF6", "space_group": "R-3", "property": "phonon spectrum", "method": {"name": "harmonic phonons by finite displacements in r²SCAN", "program": "The DFT code for the forces and phonopy 4.13 for the interpolation, with our own scripts for the force constants and sums", "known_error": "In our tests of r²SCAN on insulators without moments, the highest optical frequency at Γ, without any longitudinal shift, was typically 1.3% from the measured one (91 crystals) and the entropy at 298 K 1.2% (62), with nine in ten within about 6 and 4%, but one soft polar mode was 30% too low."}, "notes": ["The force constants are from frozen waves at 4 distinct wavevectors, on a superlattice that is at least 10 Å across.", "The LO–TO splitting is from Born charges and ε∞ found by perturbation theory with r²SCAN.", "The optical frequencies at Γ are without the shift of the longitudinal modes.", "The sums over the modes are given whether or not the crystal survives to each temperature, and leave out anharmonicity and thermal expansion.", "An instability between the calculated wavevectors could be missed, as could a weak one to a uniform strain.", "The Debye temperature is that of a Debye spectrum with the same mean frequency, and can lie far from the usual one, which rests on the sound waves.", "The dispersion's lines are in the reciprocal axes of the conventional cell, and run from Γ up to the wave that doubles the primitive cell. A point with * is interpolated, which is least sure for the lowest branches, and can make a real mode imaginary. At ζ = 0 the longitudinal modes have their shift for that direction.", "Wavevectors q are in the reciprocal axes of the conventional cell.", "The remaining notes are on the crystal's structure and ground state.", "The gap of a halide in r²SCAN is typically 25 to 35% too narrow, by our tests."], "values": {"has_imaginary_modes": false, "highest_frequency_cm-1": 684, "optical_frequencies_at_gamma_cm-1": [97, 97, 153, 179, 184, 184, 229, 229, 264, 316, 327, 327, 351, 359, 359, 491, 491, 593, 593, 596, 649], "highest_longitudinal_frequency_at_gamma_cm-1": 684, "frequencies_at_zone_boundary_cm-1": {"q = (0, 1/2, 1)": [41, 50, 73, 90, 99, 136, 166, 187, 190, 231, 235, 267, 300, 319, 330, 365, 377, 408, 491, 547, 598, 598, 611, 646], "q = (1/2, 0, 1/2)": [58, 67, 68, 101, 104, 121, 210, 215, 220, 225, 240, 278, 306, 327, 332, 346, 349, 374, 488, 493, 597, 599, 652, 663], "q = (0, 0, 3/2)": [66, 66, 84, 100, 100, 123, 215, 215, 215, 215, 251, 268, 330, 330, 343, 343, 343, 353, 488, 488, 596, 596, 654, 677]}, "dispersion_cm-1": {"(ζ, 0, 0)": {"ζ = 0": [0, 0, 0, 97, 97, 153, 179, 184, 195, 229, 264, 270, 316, 327, 327, 351, 359, 394, 491, 491, 593, 596, 649, 674], "ζ = 3/8*": [49, 67, 71, 89, 101, 124, 195, 200, 217, 230, 241, 275, 307, 324, 332, 343, 360, 387, 492, 496, 597, 599, 651, 659], "ζ = 3/4*": [51, 67, 72, 100, 108, 116, 186, 214, 215, 224, 255, 264, 309, 326, 331, 345, 362, 381, 490, 501, 594, 603, 649, 659], "ζ = 9/8*": [56, 66, 77, 95, 103, 121, 194, 198, 216, 230, 242, 280, 316, 327, 329, 351, 359, 370, 489, 496, 596, 597, 652, 671], "ζ = 3/2": [41, 50, 73, 90, 99, 136, 166, 187, 190, 231, 235, 267, 300, 319, 330, 365, 377, 408, 491, 547, 598, 598, 611, 646]}, "(ζ, ζ, 0)": {"ζ = 0": [0, 0, 0, 97, 97, 153, 179, 184, 195, 229, 264, 270, 316, 327, 327, 351, 359, 394, 491, 491, 593, 596, 649, 674], "ζ = 1/6*": [39, 56, 68, 90, 95, 133, 181, 204, 210, 228, 260, 267, 310, 324, 332, 346, 354, 391, 490, 496, 597, 598, 650, 664], "ζ = 1/4*": [54, 64, 68, 99, 102, 119, 180, 210, 218, 228, 255, 263, 306, 324, 332, 337, 366, 389, 490, 503, 598, 601, 649, 653], "ζ = 1/3*": [58, 62, 68, 101, 104, 116, 178, 195, 218, 233, 249, 261, 303, 320, 329, 345, 377, 392, 490, 517, 599, 604, 634, 649], "ζ = 1/2": [41, 50, 73, 90, 99, 136, 166, 187, 190, 231, 235, 267, 300, 319, 330, 365, 377, 408, 491, 547, 598, 598, 611, 646]}, "(0, 0, ζ)": {"ζ = 0": [0, 0, 0, 97, 97, 153, 184, 184, 198, 229, 229, 316, 327, 327, 333, 353, 359, 359, 491, 491, 593, 593, 649, 684], "ζ = 3/8*": [31, 31, 37, 96, 96, 145, 186, 186, 206, 230, 230, 310, 327, 327, 336, 353, 357, 357, 491, 491, 594, 594, 649, 683], "ζ = 3/4*": [54, 54, 67, 95, 95, 130, 192, 192, 222, 229, 229, 297, 327, 327, 339, 352, 352, 353, 489, 489, 595, 595, 651, 681], "ζ = 9/8*": [65, 65, 82, 98, 98, 123, 203, 203, 224, 224, 239, 281, 329, 329, 342, 346, 346, 353, 488, 488, 596, 596, 653, 678], "ζ = 3/2": [66, 66, 84, 100, 100, 123, 215, 215, 215, 215, 251, 268, 330, 330, 343, 343, 343, 353, 488, 488, 596, 596, 654, 677]}}, "density_of_states": {"bin_width_cm-1": 40, "percent_of_modes": [1, 12, 11, 2, 7, 11, 7, 5, 13, 7, 0, 0, 7, 1, 6, 4, 7, 0]}, "mean_frequency_cm-1": 308, "mean_frequency_by_element_cm-1": {"Ca": 229, "Ge": 315, "F": 320}, "debye_temperature_of_the_mean_frequency_K": 591, "widest_gap_cm-1": 80, "branch_groups": [{"branches": 6, "range_cm-1": [0, 153], "kinetic_energy_percent": {"F": 74, "Ge": 19}}, {"branches": 12, "range_cm-1": [166, 408], "kinetic_energy_percent": {"F": 70, "Ca": 21}}, {"branches": 2, "range_cm-1": [488, 547], "kinetic_energy_percent": {"F": 99}}, {"branches": 4, "range_cm-1": [593, 684], "kinetic_energy_percent": {"F": 81, "Ge": 19}}], "zero_point_energy_meV_per_atom": 57.3, "vibrational_free_energy_meV_per_atom": {"50 K": 57, "100 K": 54, "200 K": 42, "298 K": 21, "600 K": -79, "1000 K": -269}, "vibrational_entropy_J_per_K_mol_atoms": {"50 K": 2.6, "100 K": 7.3, "200 K": 16.4, "298 K": 23.7, "600 K": 39.2, "1000 K": 51.5}, "isochoric_heat_capacity_J_per_K_mol_atoms": {"50 K": 4.5, "100 K": 9.6, "200 K": 16.7, "298 K": 20.1, "600 K": 23.5, "1000 K": 24.4}, "isochoric_specific_heat_at_298_K_J_per_g_K": 0.711, "mean_on_site_force_constant_N_per_m": {"Ca": 147, "Ge": 615, "F": 156}, "rms_displacement_along_one_axis_at_298_K_Å": {"Ca": 0.112, "Ge": 0.1, "F": 0.147}, "rms_displacement_along_one_axis_at_0_K_Å": {"Ca": 0.051, "Ge": 0.04, "F": 0.069}, "rms_displacement_by_axis_at_298_K_Å": {"Ca": {"c": 0.106, "perpendicular to c": 0.115}, "Ge": {"c": 0.092, "perpendicular to c": 0.103}, "F": {"c": 0.148, "perpendicular to c": 0.147}}}, "structure": {"cell": {"a": 5.293, "c": 14.172}, "sites": [["Ca", "3a", 0, 0, 0], ["Ge", "3b", 0, 0, 0.5], ["F", "18f", 0.0433, 0.4044, 0.2402]], "relaxed_in": "r²SCAN", "starting_structure": "a calculated one, made by putting other elements into a structure from the Materials Project or the Crystallography Open Database and relaxing it with the learned potential PET-OMat"}, "ground_state": {"method": "r²SCAN", "program": "dft", "energy_above_hull_meV_per_atom": 0, "magnetic_order": "none"}, "notes_on_the_results": {"notes": ["The zone's boundary is listed only where a wave doubles the cell. The softest mode there has 47% of its kinetic energy on F, 35% on Ge and 18% on Ca, and moves the atoms mostly perpendicular to c."]}, "run_times": {"this_property": ["r²SCAN single point, 43 runs: from 8 s (8 atoms, 128 k-points) to 25 s (16 atoms, 64 k-points) on 4 vCPUs (AMD EPYC), summing to 15 min.", "r²SCAN DFPT permittivity and Born charges with their ground state (8 atoms, 98 k-points, further k-points of its own for the field's response): 8 s on 16 vCPUs (AMD EPYC).", "phonopy, phonon spectrum and thermal properties from given force constants (8 atoms): 3 s on 4 vCPUs (AMD EPYC).", "phonopy, phonon density of states from given force constants (8 atoms): 2 s on 4 vCPUs (AMD EPYC).", "phonopy, phonon dispersion from given force constants (8 atoms): 2 s on 4 vCPUs (AMD EPYC).", "Together these used 63 vCPU-minutes."]}}